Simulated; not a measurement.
{"formula": "BaRh2GeP", "space_group": "I4mm", "property": "optical response and colour of a metal", "method": {"name": "r²SCAN", "program": "dft", "known_error": "In our tests on 21 metals, its reflectance near 633 nm missed the measured one by 4 percentage points in the median, but by 19 to 28 in copper, TiN and AuAl₂, and in an earlier test by 38 in VN."}, "notes": ["The spectrum is that of independent particles, without local fields or spin–orbit coupling. The free electrons' damping isn't calculated, but taken as 0.1 eV. The transitions between bands are smeared by 0.1 eV, and their lifetimes, which would smooth peaks and dips, are left out.", "A reflectance is a flat surface's at normal incidence, and the colour is that of its mirror reflection in daylight. They and ε are means over polarisations. The film is free-standing and has that mean ε, and the sunlight is AM1.5G. The sphere is far smaller than the wavelength, and a value for a range is a mean over photon energy. The dip is the lowest clear local minimum from 390 to 750 nm, and its place is only rough.", "The lowest plasmon is taken as the first energy at which ε₁ rises through zero with an ε₂ under 2, or under 5 if that zero is sharp. The strongest peak of energy loss can lie far higher. Over 8 eV ε₁ often grazes zero, so the plasmon can be many eV wide, and another zero could have counted. Its energy hasn't been tested against measurement."], "values": {"unscreened_plasma_energy_of_free_electrons_eV": 3.59, "least_unscreened_plasma_energy_over_polarisations_eV": 2.63, "polarisation_of_plasmon_and_onset": "across c", "lowest_plasmon_eV": 15.67, "interband_onset_eV": null, "reflectance_percent": {"450 nm": 36, "550 nm": 45, "633 nm": 43, "650 nm": 44}, "permittivity_at_633_nm": {"ε1": 4.1, "ε2": 13}, "dip_in_reflectance": {"wavelength_nm": 400, "reflectance_percent": 35}, "interband_ε2": {"0.5 eV": 25, "0.75 eV": 17, "1 eV": 17, "1.25 eV": 17, "1.5 eV": 15, "2 eV": 14, "3 eV": 9.4, "5 eV": 6.6}, "colour_CIELAB": {"L*": 72, "a*": -2, "b*": 8, "C*": 8}, "sunlight_absorbed_by_an_opaque_piece_percent": 53, "daylight_through_a_10_nm_film_percent": 32, "width_of_hyperbolic_range_eV": 0.0, "absorption_of_a_small_sphere_in_water_um2_per_um3": {"400 to 700 nm": 18, "700 to 1350 nm": 7.3}, "mean_interband_ε2_from_800_to_2500_nm": 18}, "structure": {"cell": {"a": 4.014, "c": 12.941}, "sites": [["Ba", "2a", 0, 0, 0], ["Rh", "4b", 0, 0.5, 0.2368], ["Ge", "2a", 0, 0, 0.3461], ["P", "2a", 0, 0, 0.6482]], "relaxed_in": "r²SCAN", "starting_structure": "a calculated one from the Open Quantum Materials Database"}, "ground_state": {"method": "r²SCAN", "program": "dft", "energy_above_hull_meV_per_atom": 0, "magnetic_order": "none"}, "notes_on_the_results": {"notes": ["The free electrons' plasma energy is 3.59 eV (4.0 across c and 2.6 along c). The plasmon is given for light polarised across c, where the crystal conducts best. That polarisation's ε₁ first rises through zero at 0.96 eV, but with an ε₂ of 16 that is too damped to count as a plasmon. The lowest zero that is sharp, or has little loss, is the plasmon at 15.67 eV.", "Up to 8 eV, the mean ε₂ of the transitions between bands has a local peak of 25 at 0.5 eV. For light polarised across c, the ε₂ of the transitions between bands is already over 1 at 0.3 eV, the lowest energy that is looked at, so no onset is given. A clear window, in which it stays under 1 just above the plasmon, is looked for only where the plasmon lies under 5 eV.", "At 633 nm, depending on the polarisation, it reflects 45% across c and 39% along c, a contrast of 6 points.", "The absorption of a small sphere of it in water has no strong, clear peak between 0.5 and 5 eV, but rises to 68 μm² per μm³ by 5 eV. The sphere's plasmon needs ε₁ near −3.5 and a small ε₂.", "From 3.44 eV to 5.55 eV, ε₁ is negative for one polarisation and positive for another, and that is the widest of several such stretches. But to count as hyperbolic it has to be larger in size than ε₂ in both, and no such range is 0.05 eV wide. Within that stretch it comes nearest at 4.28 eV, where ε is −2.1 + 7.4i across c and 7.2 + 7.2i along c."]}, "run_times": {"this_property": ["r²SCAN single point with independent-particle optics (5 atoms, 576 k-points, 79 bands, k·p interpolation between the k-points): 53 s on 4 vCPUs (AMD EPYC)."]}}